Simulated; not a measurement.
{"material": "amorphous SiO₂/largely crystalline HfO₂ with an oxide layer of 75% Lu and 25% Ga", "family": "dipole layers between amorphous silica and largely crystalline hafnia", "design": {"dopant": "Ga", "codopant": "Lu", "share": 75}, "added_cations_1e14_per_cm2": {"Ga": 1.81, "Lu": 5.44}, "method": "Learned potentials made this structure. NEP89 quenched the two films, and PET-MAD relaxed them, and then, with every mass set to 25 u, melted the middle of the stack at 5000 K, held it at 3200 K for 4.5 ps, cooled it to 1400 K in 9 ps and then to 100 K, and relaxed it. r²SCAN at 500 eV (PAW, Γ point, dipole correction) then relaxed it for up to 12 steps, towards 0.12 eV/Å. Atoms tagged 0 stayed where the potentials put them, and those tagged 2 moved as one body. The undoped stacks' and crystalline oxides' values were calculated beforehand in the DFT code, with the same PAW files. A threshold shift is the vacuum step of a blank, which is the same stack with a layer of HfO₂, less this stack's.", "check_against_measurements": "This method missed its check: for six elements, differences between mean shifts were 0.32 V off, where 0.25 was allowed and predicting no change gives 0.44. That supports a large change's direction, and not its size. The other quantities are unchecked. No measured shift was compared for Ga. No measured shift was compared for Lu.", "limits": "There is no silicon channel, gate metal or fixed charge, and the layer was put at the interface by hand. The potentials have no explicit long-range electrostatics. PET-MAD's energies favour large dipoles more than r²SCAN's do, so it probably exaggerates differences between layers. The slab's free faces can set its gap. The melt's height is fixed by an assumed volume for each oxide, which the added thickness mostly repeats.", "note": "This is one small glass. Its step scatters from glass to glass by 0.6 to 1.2 V, depending on the layer, so only the mean of many is a prediction. A state's shares are as the DFT code divides it among the atoms, and another division would give other shares.", "zero_of_the_shifts": "The blank only adds HfO₂ to HfO₂, which should shift nothing, yet its vacuum step lies 0.26 ± 0.05 V from that of the stack with no layer, for an unknown cause. So the zero of these shifts is unsure by about that much, and those from the blank were mostly more negative than the measured ones. This layer's mean shift is negative from the blank and positive from the stack with no layer, so the calculation doesn't show which way it moves a threshold.", "threshold_shift_of_all_cells_V": {"mean": -0.138, "standard_error": 0.07, "cells": 128, "mean_from_the_stack_with_no_layer": 0.127}, "r2SCAN": {"vacuum_step_hafnia_less_silica_eV": -1.567, "slab_gap_eV": 3.624, "highest_filled_state_shares": {"O": 0.92, "Si": 0.05, "Hf": 0.0, "Ga": 0.0, "Lu": 0.03}, "lowest_empty_state_shares": {"O": 0.39, "Si": 0.0, "Hf": 0.6, "Ga": 0.01, "Lu": 0.0}, "threshold_shift_V": 0.047, "largest_force_left_eV_per_angstrom": 1.312, "dopants": {"Ga": {"effective_coordination_number": 4.34, "oxygen_bond_angstrom": 1.923, "share_of_its_oxygens_on_Si": 0.3, "share_of_its_oxygens_on_Hf": 0.9}, "Lu": {"effective_coordination_number": 5.4, "oxygen_bond_angstrom": 2.229, "share_of_its_oxygens_on_Si": 0.58, "share_of_its_oxygens_on_Hf": 0.54}}, "Si_O_Si_bridges": 40, "oxygens_on_one_Si": 16, "O_O_bonds": 0}, "structure_from_the_learned_potentials": {"cell_angstrom": [10.5, 10.5, 29.0], "elements": "O Si O Si O O O Si O O Si Si O O Si Si O Si O Si O O O O O O Si O O Si Si O Si O O O O O O O O O Si O Si Si Si Si O O O O O O O O Si Si O O O O Si Si O O Si O O O O Si O O Hf O Hf O O O O O O O Hf Hf O Hf O O O O O O O O O O O Hf O Hf O O O Hf Hf O Hf O Hf O O O O Hf O O O O O Hf Hf Hf O Hf O Hf O O O O O Hf Hf O Hf Hf Hf O Hf O Hf O Ga Lu O O Lu O O O O Ga O Lu O Lu Lu Lu O O O O", "tags": "10011010111001110001011000111001110010000001100101111000100010110011111012112111111111122212211122222221211122212221212122211111222121122221112211111111111111111111", "positions_angstrom": [[6.235, 1.396, 12.121], [8.084, 5.656, 6.564], [2.458, 1.23, 7.76], [10.051, 1.495, 11.628], [4.018, 5.686, 9.829], [4.621, 7.228, 5.469], [2.452, 3.271, 9.778], [8.967, 0.831, 7.148], [5.571, 9.531, 16.754], [6.226, 5.166, 17.947], [3.445, 4.275, 10.58], [7.81, 8.662, 6.765], [7.625, 8.585, 8.398], [5.971, 7.961, 10.358], [1.07, 6.755, 12.19], [6.593, 9.187, 9.579], [8.011, 5.58, 8.192], [2.859, 3.557, 5.731], [8.404, 7.239, 6.237], [7.435, 8.108, 13.89], [5.014, 1.647, 7.207], [0.168, 7.472, 13.391], [9.284, 8.374, 9.956], [6.356, 9.006, 6.133], [0.539, 3.223, 7.928], [4.599, 8.04, 7.932], [6.102, 2.723, 11.157], [2.504, 6.879, 13.145], [3.225, 4.816, 14.579], [5.016, 5.669, 5.883], [3.93, 6.607, 8.358], [7.423, 10.175, 10.595], [1.232, 7.403, 9.224], [7.04, 3.938, 11.622], [9.648, 1.973, 6.2], [4.716, 5.544, 7.461], [10.482, 0.138, 10.852], [10.43, 6.488, 8.916], [6.643, 5.344, 5.799], [5.637, 10.237, 8.722], [2.336, 6.854, 8.116], [2.965, 3.714, 7.342], [6.07, 1.26, 8.354], [7.605, 6.817, 12.985], [4.805, 8.742, 15.565], [10.417, 3.417, 6.41], [4.815, 8.59, 6.403], [1.713, 0.882, 13.514], [9.85, 0.458, 8.443], [8.374, 6.004, 10.638], [8.764, 1.049, 12.525], [9.701, 2.827, 10.866], [1.647, 7.405, 10.802], [3.967, 4.629, 5.136], [7.546, 1.38, 7.706], [0.984, 8.976, 9.008], [7.421, 0.268, 12.11], [3.644, 0.997, 6.618], [3.87, 9.921, 6.188], [9.304, 4.615, 6.179], [4.635, 3.374, 11.144], [1.226, 3.705, 5.427], [8.896, 6.736, 9.332], [3.524, 5.571, 13.181], [8.76, 9.914, 6.36], [3.258, 1.998, 5.371], [10.164, 9.738, 9.543], [4.407, 7.234, 16.266], [6.191, 2.233, 9.612], [0.403, 5.428, 11.72], [3.481, 2.207, 18.026], [2.073, 2.758, 8.295], [3.197, 4.951, 18.022], [3.157, 9.045, 22.042], [1.548, 3.725, 14.691], [8.257, 5.163, 19.699], [1.405, 7.931, 22.328], [10.098, 5.292, 18.008], [9.936, 8.001, 18.343], [2.653, 1.961, 14.331], [8.284, 10.489, 19.145], [1.316, 5.141, 19.839], [4.896, 2.419, 20.189], [5.144, 10.432, 19.61], [3.124, 1.034, 19.678], [3.048, 6.175, 19.82], [1.41, 10.357, 20.036], [10.155, 0.018, 23.43], [8.404, 4.116, 23.857], [4.903, 4.115, 23.864], [10.279, 4.502, 14.166], [8.407, 1.31, 23.806], [1.407, 9.37, 23.854], [4.925, 7.656, 20.149], [5.912, 8.077, 14.585], [1.355, 5.271, 16.236], [10.154, 9.046, 22.041], [8.404, 9.368, 23.856], [4.904, 6.558, 23.807], [3.156, 5.265, 23.433], [10.152, 1.268, 21.846], [3.157, 0.015, 23.433], [1.402, 6.559, 23.799], [8.45, 2.288, 20.258], [1.401, 1.311, 23.803], [10.27, 1.218, 19.506], [10.097, 6.396, 19.728], [2.254, 10.157, 12.684], [6.655, 0.016, 23.433], [3.157, 3.796, 22.042], [8.403, 2.68, 22.331], [3.024, 7.581, 18.369], [6.651, 3.796, 22.043], [3.157, 1.269, 21.851], [4.905, 9.366, 23.86], [1.15, 3.977, 18.041], [6.65, 6.519, 21.851], [0.469, 0.22, 17.787], [6.652, 9.047, 22.041], [1.466, 2.424, 19.877], [10.154, 6.518, 21.846], [8.404, 7.931, 22.33], [6.653, 5.264, 23.435], [1.292, 8.974, 18.442], [6.785, 7.742, 18.194], [4.748, 8.884, 18.452], [8.311, 7.636, 20.267], [8.303, 4.088, 17.981], [1.408, 4.117, 23.856], [3.156, 6.519, 21.849], [4.908, 1.309, 23.809], [4.822, 5.082, 20.06], [8.406, 6.557, 23.8], [4.827, 3.682, 18.55], [6.533, 6.287, 19.766], [10.156, 3.794, 22.041], [4.905, 7.928, 22.332], [1.406, 2.68, 22.329], [10.156, 5.265, 23.43], [1.302, 7.651, 20.173], [6.774, 1.295, 19.736], [5.024, 5.924, 12.967], [4.904, 2.678, 22.333], [6.653, 1.27, 21.849], [8.302, 8.737, 18.753], [1.75, 8.751, 14.2], [9.89, 2.785, 18.198], [1.343, 2.765, 16.423], [6.345, 6.15, 11.384], [0.711, 1.912, 12.743], [3.548, 9.579, 15.127], [2.796, 4.696, 12.001], [8.226, 5.115, 16.252], [2.683, 6.541, 16.654], [0.968, 0.154, 14.824], [2.3, 0.868, 16.348], [3.086, 10.087, 18.085], [10.006, 6.275, 15.342], [6.673, 6.573, 16.258], [9.161, 4.461, 12.009], [1.418, 7.933, 16.321], [8.29, 7.767, 15.275], [6.665, 2.646, 18.202], [7.369, 9.551, 13.18]]}, "structure_after_r2SCAN": {"cell_angstrom": [10.5, 10.5, 29.0], "elements": "O Si O Si O O O Si O O Si Si O O Si Si O Si O Si O O O O O O Si O O Si Si O Si O O O O O O O O O Si O Si Si Si Si O O O O O O O O Si Si O O O O Si Si O O Si O O O O Si O O Hf O Hf O O O O O O O Hf Hf O Hf O O O O O O O O O O O Hf O Hf O O O Hf Hf O Hf O Hf O O O O Hf O O O O O Hf Hf Hf O Hf O Hf O O O O O Hf Hf O Hf Hf Hf O Hf O Hf O Ga Lu O O Lu O O O O Ga O Lu O Lu Lu Lu O O O O", "tags": "10011010111001110001011000111001110010000001100101111000100010110011111012112111111111122212211122222221211122212221212122211111222121122221112211111111111111111111", "positions_angstrom": [[6.102, 1.488, 12.136], [8.084, 5.656, 6.564], [2.458, 1.23, 7.76], [9.846, 1.612, 11.18], [4.043, 5.737, 9.806], [4.621, 7.228, 5.469], [2.355, 3.408, 9.76], [8.967, 0.831, 7.148], [4.863, 9.83, 16.436], [5.196, 5.046, 17.23], [3.431, 4.351, 10.536], [7.81, 8.662, 6.765], [7.625, 8.585, 8.398], [5.994, 7.926, 10.353], [0.934, 6.655, 12.165], [6.582, 9.197, 9.598], [8.011, 5.58, 8.192], [2.859, 3.557, 5.731], [8.404, 7.239, 6.237], [6.909, 8.58, 14.038], [5.014, 1.647, 7.207], [-0.188, 7.572, 12.887], [9.261, 8.359, 9.901], [6.356, 9.006, 6.133], [0.539, 3.223, 7.928], [4.599, 8.04, 7.932], [5.986, 2.768, 11.121], [2.288, 7.089, 13.128], [2.723, 5.131, 14.618], [5.016, 5.669, 5.883], [3.93, 6.607, 8.358], [7.34, 10.158, 10.694], [1.226, 7.392, 9.181], [6.855, 4.07, 11.561], [9.648, 1.973, 6.2], [4.716, 5.544, 7.461], [10.281, 0.09, 10.837], [10.43, 6.488, 8.916], [6.643, 5.344, 5.799], [5.637, 10.237, 8.722], [2.336, 6.854, 8.116], [2.965, 3.714, 7.342], [6.07, 1.26, 8.354], [7.316, 7.208, 13.256], [4.153, 9.258, 15.104], [10.417, 3.417, 6.41], [4.815, 8.59, 6.403], [1.516, 1.352, 12.958], [9.85, 0.458, 8.443], [8.356, 6.102, 10.697], [8.631, 1.434, 12.267], [9.356, 2.777, 10.233], [1.554, 7.143, 10.744], [3.967, 4.629, 5.136], [7.546, 1.38, 7.706], [0.984, 8.976, 9.008], [7.361, 0.457, 12.116], [3.644, 0.997, 6.618], [3.87, 9.921, 6.188], [9.304, 4.615, 6.179], [4.484, 3.28, 11.041], [1.226, 3.705, 5.427], [8.871, 6.747, 9.304], [3.296, 5.78, 13.28], [8.76, 9.914, 6.36], [3.258, 1.998, 5.371], [10.129, 9.708, 9.497], [3.602, 7.736, 15.633], [6.219, 2.23, 9.615], [0.54, 5.105, 12.226], [2.561, 2.019, 17.403], [2.073, 2.758, 8.295], [2.096, 4.609, 17.599], [2.151, 8.934, 21.337], [0.818, 4.045, 14.224], [7.276, 5.047, 18.984], [0.399, 7.82, 21.623], [9.15, 5.186, 17.27], [9.058, 7.883, 17.624], [2.171, 2.409, 14.0], [7.323, 10.321, 18.356], [0.238, 5.077, 19.283], [3.921, 2.3, 19.52], [4.104, 10.284, 19.095], [2.19, 0.873, 19.043], [2.039, 6.009, 19.12], [0.395, 10.276, 19.358], [9.15, -0.093, 22.725], [7.398, 4.005, 23.152], [3.897, 4.004, 23.159], [9.337, 4.452, 13.824], [7.401, 1.199, 23.1], [0.401, 9.259, 23.149], [3.907, 7.537, 19.475], [5.268, 8.768, 14.008], [0.502, 5.598, 15.521], [9.149, 8.935, 21.336], [7.398, 9.257, 23.151], [3.899, 6.447, 23.102], [2.151, 5.154, 22.728], [9.146, 1.157, 21.141], [2.151, -0.096, 22.728], [0.396, 6.448, 23.094], [7.432, 2.1, 19.579], [0.395, 1.2, 23.098], [9.242, 1.061, 18.825], [9.101, 6.342, 19.023], [2.208, 10.661, 12.188], [5.649, -0.095, 22.728], [2.152, 3.685, 21.337], [7.398, 2.569, 21.626], [2.094, 7.354, 17.612], [5.645, 3.686, 21.338], [2.151, 1.158, 21.146], [3.9, 9.256, 23.155], [0.148, 3.79, 17.613], [5.644, 6.408, 21.146], [-0.442, 0.187, 17.078], [5.647, 8.936, 21.336], [0.44, 2.347, 19.193], [9.149, 6.407, 21.141], [7.398, 7.82, 21.625], [5.648, 5.154, 22.73], [0.364, 8.914, 17.722], [5.741, 7.592, 17.504], [3.804, 8.759, 17.829], [7.337, 7.565, 19.489], [7.302, 3.923, 17.318], [0.402, 4.006, 23.151], [2.15, 6.408, 21.144], [3.903, 1.198, 23.104], [3.884, 4.982, 19.402], [7.4, 6.446, 23.095], [3.84, 3.558, 17.908], [5.561, 6.186, 19.067], [9.15, 3.683, 21.336], [3.899, 7.818, 21.626], [0.401, 2.569, 21.624], [9.15, 5.154, 22.724], [0.367, 7.571, 19.454], [5.787, 1.092, 18.993], [4.849, 6.095, 13.381], [3.898, 2.568, 21.628], [5.648, 1.16, 21.144], [7.325, 8.594, 17.719], [1.175, 9.18, 13.505], [8.86, 2.65, 17.557], [0.442, 2.929, 15.823], [6.335, 6.282, 11.596], [0.559, 2.349, 12.044], [2.847, 10.047, 14.689], [2.978, 4.938, 11.958], [7.231, 5.095, 15.619], [1.826, 6.848, 15.718], [0.39, 0.557, 13.938], [1.343, 0.933, 15.843], [2.159, 9.952, 17.492], [8.949, 6.226, 14.962], [5.511, 6.342, 15.505], [9.05, 4.29, 11.678], [0.708, 8.385, 15.597], [7.283, 8.06, 15.587], [5.701, 2.514, 17.533], [7.507, 9.934, 13.363]]}, "run_times": ["melt and quench of 2 cells with the learned potential PET-MAD, 64 runs (164 atoms): 2,304 to 6,166 s each on 4 vCPUs (AMD EPYC, Intel Xeon).", "r²SCAN relaxation, 128 runs (164 atoms): 111 to 1,505 s each on 16 vCPUs (AMD EPYC, Intel Xeon).", "HSE06 single point, 4 runs (164 atoms): 470 to 1,416 s each on 16 vCPUs (AMD EPYC, Intel Xeon)."]}